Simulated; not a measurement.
{"formula": "YWN3", "space_group": "P2_1/m", "property": "point defect", "of": {"defect": "interstitial H"}, "method": {"name": "DD-RSH-CAM supercell at one k-point, with the atoms held where r²SCAN left them after a search in PBEsol, and corrected for its size", "program": "VASP 6.6.1, with our DFT code for the band gap and the permittivities, and pydefect 0.10.1 for the correction", "known_error": "Hydrogen's levels were 0.13 eV from measured ones on average in eight semiconductors."}, "notes": ["Charges from +1 to −1 were calculated, in a supercell of 80 atoms whose images lie 10.9 Å apart. There, at one mean-value k-point, away from Γ, VASP relaxed eleven defect structures with PBEsol, and then, with r²SCAN, the best at each charge that the defect held. A relaxation stops, often at its first step in the second functional, once it is predicted to gain under 4 meV more in the first or 8 meV in the second, and that gain is counted. One that runs out of steps may have up to 50 meV left. The size correction (after Kumagai and Oba) uses a static permittivity of 13 to 24 by axis.", "VASP then ran DD-RSH-CAM on four of the defect's structures and on the perfect cell, with the atoms held. Those are the states that were stable in r²SCAN or might become so, and the hybrid hasn't tested any other charge. The valence-band top is the perfect cell's highest level, moved by r²SCAN's step from its k-point to the true top, and the gap of 2.8 eV is DD-RSH-CAM's by our DFT code. These values leave out spin–orbit coupling, which hardly changes the ground state's gap. DD-RSH-CAM's share of exact exchange falls from 100% at short range to 15% at long range, which is the inverse of the crystal's electronic permittivity, and is half way between at 0.4 Å. Where a band edge is made of d levels whose shell isn't full, DD-RSH-CAM's gap can be far too wide: by 1 to 3 eV in the monoxides from MnO to NiO (Liu et al., 2020, J. Phys.: Condens. Matter 32, 015502). In our tests it is 0.7 eV too wide in TiO₂, whose shell is empty, and in LiCoO₂, whose cobalt has no moment, it is 6.5 eV where HSE06 gives 4.2.", "Only its likeliest places were calculated, so a lower one may have been missed. Only the nearest neighbours are listed, so longer bonds may be left out.", "A shallow level's depth isn't the hybrid's own, since the model takes its mass and permittivity from the study in r²SCAN.", "The remaining notes are on the crystal's structure and ground state.", "The gap in r²SCAN is typically 20 to 30% too narrow, by our tests."], "caution": "Some of these results are doubtful; see the notes after them.", "structure": {"cell": {"a": 5.714, "b": 3.633, "c": 7.924, "beta": 108.28}, "sites": [["Y", "2e", 0.2015, 0.25, 0.3998], ["W", "2e", 0.3847, 0.25, 0.8197], ["N", "2e", 0.0728, 0.25, 0.6539], ["N", "2e", 0.5612, 0.25, 0.6637], ["N", "2e", 0.6324, 0.25, 0.0904]], "relaxed_in": "r²SCAN", "starting_structure": "a calculated one from the Materials Project"}, "values": {"host_band_gap_eV": 2.76, "stable_charges": [1, 0], "transition_levels": [{"charges": "+1/0", "above_valence_band_eV": 2.74, "below_conduction_band_eV": 0.03, "kind": "shallow donor"}]}, "ground_state": {"method": "r²SCAN", "program": "our DFT code", "energy_above_hull_meV_per_atom": 36, "magnetic_order": "none"}, "notes_on_the_results": {"notes": ["As the Fermi level rises through the gap, the defect's charge goes from +1 to 0. (+1/0) is shallow: no deeper state of its electron was found, and a hydrogen-like model with a calculated band mass of 0.62 free-electron masses binds it by roughly 0.025 eV. No negative state was found to be stable in the gap (though the crossing (+1/−1) lies only 0.05 eV inside the conduction band).", "Counting from the valence-band top, the study from r²SCAN's energies, in HSE06's gap of 2.4 eV, has (+1/0) shallow, about 0.025 eV from the conduction-band bottom by a hydrogen-like model; (0/−1) at 2.37 eV. That puts (0/−1) 0.01 eV below HSE06's conduction-band bottom.", "At a charge of +1, it has 1 N at 1.01 Å.", "These further numbers aren't settled. Another state at a charge of 0 isn't counted, since some of the charge is in a band. If it is counted, then by DD-RSH-CAM's own states, at +1, 0 and −1, (+1/0) lies 0.04 eV below the conduction-band bottom. The energy of so spread an electron depends on the cell. At its one k-point, the perfect crystal's lowest empty level lies 0.32 eV above the conduction-band bottom, and the electron gains up to 0.25 eV by exchange with itself.", "The remaining notes are on the crystal's structure and ground state.", "The crystal lies 36 meV per atom above another structure of this formula, one from our own calculations in space group Pnma."]}, "run_times": {"this_property": ["Our DFT code, r²SCAN DFPT permittivity and Born charges with their ground state (10 atoms, 96 k-points, further k-points of its own for the field's response): 18 s on 16 vCPUs (AMD EPYC).", "Our DFT code, RPA@r²SCAN dielectric matrix at one q-point with its ground state (10 atoms, 4 k-points, 651 empty bands, 150 eV screening cutoff): 12 s on 16 vCPUs (AMD EPYC).", "Our DFT code, DD-RSH-CAM single point (10 atoms, 60 k-points): 55 s on 16 vCPUs (AMD EPYC).", "Our DFT code, DD-RSH-CAM's screened stand-in single point with band energies (10 atoms, 60 k-points, bands at 1 k-point): 57 s on 16 vCPUs (AMD EPYC).", "Our DFT code, r²SCAN single point (10 atoms, 60 k-points): 7 s on 4 vCPUs (AMD EPYC).", "Our DFT code, HSE06 single point with band energies (10 atoms, 60 k-points, bands at 1 k-point): 62 s on 16 vCPUs (AMD EPYC).", "Our DFT code, r²SCAN single point with band energies (10 atoms, 120 k-points, bands at 4 k-points): 9 s on 4 vCPUs (AMD EPYC).", "Our DFT code, r²SCAN DFPT Γ-point phonons, permittivity and Born charges with their ground state (10 atoms, 96 k-points, further k-points of its own for the field's response): 36 s on 16 vCPUs (AMD EPYC).", "pydefect, finite-size charge corrections, 15 runs: 2 to 5 s each on 4 vCPUs, summing to 47 s.", "Its runs, timed or not, include those on the perfect crystal, and the semilocal search for the defect's structures."]}}